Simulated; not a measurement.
{"formula": "Ti4InC2As", "space_group": "P-6m2", "property": "optical response and colour of a metal", "method": {"name": "r²SCAN", "program": "dft", "known_error": "In our tests on 21 metals, its reflectance near 633 nm missed the measured one by 4 percentage points in the median, but by 19 to 28 in copper, TiN and AuAl₂, and in an earlier test by 38 in VN."}, "notes": ["The spectrum is that of independent particles, without local fields or spin–orbit coupling. The free electrons' damping isn't calculated, but taken as 0.1 eV. The transitions between bands are smeared by 0.1 eV, and their lifetimes, which would smooth peaks and dips, are left out.", "A reflectance is a flat surface's at normal incidence, and the colour is that of its mirror reflection in daylight. They and ε are means over polarisations. The film is free-standing and has that mean ε, and the sunlight is AM1.5G. The sphere is far smaller than the wavelength, and a value for a range is a mean over photon energy.", "The lowest plasmon is taken as the first energy at which ε₁ rises through zero with an ε₂ under 2, or under 5 if that zero is sharp. The strongest peak of energy loss can lie far higher. Over 8 eV ε₁ often grazes zero, so the plasmon can be many eV wide, and another zero could have counted. Its energy hasn't been tested against measurement."], "structure": {"cell": {"a": 3.165, "c": 13.063}, "sites": [["Ti", "2g", 0, 0, 0.3566], ["Ti", "2h", "1/3", "2/3", 0.185], ["In", "1a", 0, 0, 0], ["C", "2i", "2/3", "1/3", 0.2683], ["As", "1d", "1/3", "2/3", 0.5]], "relaxed_in": "r²SCAN", "starting_structure": "a calculated one from the Open Quantum Materials Database"}, "values": {"unscreened_plasma_energy_of_free_electrons_eV": 3.75, "least_unscreened_plasma_energy_over_polarisations_eV": 2.57, "polarisation_of_plasmon_and_onset": "across c", "lowest_plasmon_eV": 16.52, "interband_onset_eV": null, "reflectance_percent": {"450 nm": 46, "550 nm": 48, "633 nm": 50, "650 nm": 49}, "permittivity_at_633_nm": {"ε1": 5.9, "ε2": 20}, "interband_ε2": {"0.5 eV": 41, "0.75 eV": 32, "1 eV": 24, "1.25 eV": 24, "1.5 eV": 20, "2 eV": 20, "3 eV": 13, "5 eV": 12}, "colour_CIELAB": {"L*": 75, "a*": 1, "b*": 4, "C*": 4}, "sunlight_absorbed_by_an_opaque_piece_percent": 48, "daylight_through_a_10_nm_film_percent": 25, "width_of_hyperbolic_range_eV": 0.0, "absorption_of_a_small_sphere_in_water_um2_per_um3": {"400 to 700 nm": 14, "700 to 1350 nm": 5.9}, "mean_interband_ε2_from_800_to_2500_nm": 26}, "ground_state": {"method": "r²SCAN", "program": "dft", "energy_above_hull_meV_per_atom": 35, "magnetic_order": "none"}, "notes_on_the_results": {"notes": ["The free electrons' plasma energy is 3.75 eV (4.2 across c and 2.6 along c). The plasmon is given for light polarised across c, where the crystal conducts best. That polarisation's ε₁ first rises through zero at 1.60 eV, but with an ε₂ of 17 that is too damped to count as a plasmon. The lowest zero that is sharp, or has little loss, is the plasmon at 16.52 eV.", "For light polarised across c, the ε₂ of the transitions between bands is already over 1 at 0.3 eV, the lowest energy that is looked at, so no onset is given. A clear window, in which it stays under 1 just above the plasmon, is looked for only where the plasmon lies under 5 eV.", "The absorption of a small sphere of it in water has no strong, clear peak between 0.5 and 5 eV, but rises to 43 μm² per μm³ by 5 eV. The sphere's plasmon needs ε₁ near −3.5 and a small ε₂.", "From 0.59 eV to 1.59 eV, ε₁ is negative for one polarisation and positive for another, and that is the widest of several such stretches. But to count as hyperbolic it has to be larger in size than ε₂ in both, and no such range is 0.05 eV wide. Within that stretch it comes nearest at 0.66 eV, where ε is −22 + 44i across c and 9.8 + 18i along c."]}, "run_times": {"this_property": ["r²SCAN single point with independent-particle optics (8 atoms, 784 k-points, 99 bands, k·p interpolation between the k-points): 94 s on 4 vCPUs (AMD EPYC)."]}}